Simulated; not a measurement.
{"formula": "UZr2F11", "space_group": "Ibam", "property": "band gap", "method": {"name": "HSE06, without phonons or spin–orbit coupling", "program": "dft", "known_error": "We have no test on such magnets, and in our tests on four magnetic dioxides of actinides HSE06 missed the measured gap by 0.3 eV on average."}, "notes": ["Spin–orbit coupling, which is left out, splits a partly filled f shell, and may change this gap markedly.", "Coordinates of k are in the reciprocal axes of the conventional cell.", "The remaining notes are on the crystal's structure and ground state.", "The ground state's moments on uranium are the spins alone, without the orbital moments that spin–orbit coupling brings. The real moments on uranium, and their order, may be quite different, or they may vanish.", "r²SCAN+U can choose the wrong magnetic order, or give one to a crystal that really has none."], "caution": "The crystal's structure or ground state is in some doubt; see the notes after the results.", "values": {"band_gap_eV": 2.03, "gap_type": "indirect, but nearly direct", "valence_top_at": "Γ", "conduction_bottom_at": "zone-boundary point k = (0, 0, 1)", "least_direct_gap_eV": 2.04, "least_direct_gap_at": "Γ", "band_gap_with_spin_orbit_eV": null, "sizes_of_the_largest_moments_within_atomic_spheres_μB": {"U": 2.55}}, "structure": {"cell": {"a": 7.821, "b": 10.147, "c": 11.07}, "sites": [["U", "4a", 0, 0, 0.25], ["Zr", "8j", 0.1319, 0.3197, 0], ["F", "4d", 0.5, 0, 0], ["F", "8j", 0.1303, 0.7202, 0], ["F", "16k", 0.1032, 0.1875, 0.1365], ["F", "16k", 0.2372, 0.0763, 0.3719]], "relaxed_in": "r²SCAN+U (U = 1 eV on uranium)", "starting_structure": "a calculated one from the Alexandria database"}, "ground_state": {"method": "r²SCAN+U", "program": "dft", "energy_above_hull_meV_per_atom": 13, "band_gap_eV": 1.26, "band_gap_with_spin_orbit_eV": 0.95, "magnetic_order": "antiferromagnetic", "kind_of_order_is_decided_in_this_method": false}, "notes_on_the_results": {"notes": ["HSE06 with spin–orbit coupling isn't set up here for magnets. The change that the coupling makes in r²SCAN+U would leave a gap of 1.72 eV, but what it does to this partly filled shell there needn't hold in HSE06.", "The remaining notes are on the crystal's structure and ground state.", "The magnetic order is undecided, since the lowest states are too close to rank with confidence."]}, "run_times": {"this_property": ["HSE06 single point with band energies (28 atoms, 3×3×3 k-mesh, bands at 5 k-points, spin-polarised): 11 min on 16 vCPUs (Intel Xeon).", "HSE06 single point with band energies (28 atoms, 3×3×3 k-mesh, bands at 5 k-points, spin-polarised): 6.3 min on 32 vCPUs (Intel Xeon).", "PBEsol+U single point, 2 runs (28 atoms, 2×2×2 k-mesh, spin-polarised): 42 to 81 s each on 4 vCPUs (Intel Xeon).", "PBEsol+U search for the lowest filling of the orbitals (28 atoms, 2×2×2 k-mesh, spin-polarised, light settings): 12 min on 4 vCPUs (Intel Xeon).", "Together these used 7.2 vCPU-hours."]}}